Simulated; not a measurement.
{"formula": "Mg", "space_group": "P6_3/mmc", "property": "the optical frequencies, with the atoms that move in each", "method": {"name": "lattice dynamics at Γ, starting from the crystal as relaxed in r²SCAN-L", "program": "VASP 6.6.1", "run_in": "r²SCAN-L", "as_run": ["VASP calculated the vibrations at Γ from displacements in r²SCAN-L, for the relaxed crystal."], "in_general": "The harmonic frequencies at the zone centre of the primitive cell are calculated in the ground state's own method and magnetic order, for a metal or an insulator. They leave out the longitudinal shift, anharmonicity and the rest of the zone, so they can't show that a crystal is stable. Against 15 or more crystals' measurements, r²SCAN's and HSE06's highest frequency was typically 2 or 3% off, more if soft. Our DFT code gives the force constants, or VASP the forces on displaced atoms, from which our own scripts take them. The scripts impose the crystal's symmetry and the acoustic sum rule, and find the modes."}, "notes": ["VASP calculated the vibrations at Γ from displacements in r²SCAN-L, for the relaxed crystal."], "values": {"lowest_optical_vibration_at_Γ_in_cm⁻¹": 135, "highest_vibration_at_Γ_without_the_longitudinal_shift_in_cm⁻¹": 263}, "structure": {"cell": {"a": 3.133, "c": 5.138}, "sites": [["Mg", "2c", "1/3", "2/3", 0.25]], "relaxed_in": "r²SCAN-L", "starting_structure": "a measured one from the Crystallography Open Database"}, "notes_on_the_results": {"notes": ["Optical vibrations at Γ in cm⁻¹: 135 (×2), 263.", "The root mean square of all the frequencies at Γ, with the three acoustic ones as zero, is 133 cm⁻¹."]}, "run_times": {"this_calculation": ["VASP, r²SCAN-L forces in one displaced cell for Γ phonons, 4 runs (2 atoms, 5,733 k-points): 57 s to 2.3 min each on 16 vCPUs, summing to 5.7 min."]}}